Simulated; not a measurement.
{"material": "amorphous Ta₆₄Zr₂₆Al₁₀ oxide", "nominal_atomic_percent": {"Al": 3.06, "O": 69.42, "Ta": 19.57, "Zr": 7.95}, "how_its_cells_were_made": "The learned potential PET-MAD-S 1.6 cooled 6 melts of about 99 atoms (starting temperature 4200 to 4500 K) at 93 to 99 K/ps, with its pressure corrected to DFT's, to 45% of their starting temperature, and then to 300 K in a few ps. VASP, in r²SCAN+rVV10 without spin, then relaxed each glass's atoms and volume at 0 K. Springs kept the hot anions from pairing. So fast a quench leaves more disorder than a real glass has, and the composition may really crystallise or unmix.", "cell": "Number 3 of 6. One cell's values scatter about the glass's.", "atoms_in_the_cell": {"Al": 3, "O": 68, "Ta": 19, "Zr": 8}, "structure": {"method": "A learned potential's quench, last relaxed in r²SCAN+rVV10 by our DFT code.", "cubic_cell_side_angstrom": 10.884, "positions_angstrom": {"Al": [[2.77, 4.89, 1.74], [10.57, 4.63, 2.7], [3.74, 0.64, 4.69]], "O": [[0.2, 1.06, 4.93], [4.84, 10.84, 5.97], [1.1, 10.6, 3.05], [6.97, 5.62, 0.89], [10.79, 3.17, 0.11], [2.1, 10.78, 10.11], [10.81, 1.24, 8.73], [6.53, 2.79, 2.35], [2.72, 9.69, 8.11], [5.64, 6.85, 9.43], [3.16, 9.62, 1.07], [3.83, 4.21, 8.69], [0.92, 7.96, 6.24], [5.7, 6.18, 5.76], [4.38, 3.33, 6.58], [2.85, 7.76, 9.99], [10.6, 6.83, 9.87], [1.21, 8.17, 3.67], [7.24, 9.77, 5.07], [3.92, 3.5, 1.67], [3.28, 5.23, 5.41], [10.67, 5.9, 4.03], [5.95, 3.95, 10.2], [7.85, 9.69, 9.99], [2.53, 6.2, 7.89], [10.19, 1.62, 2.22], [2.01, 5.19, 0.09], [5.34, 9.63, 9.82], [9.54, 6.09, 6.89], [6.85, 4.89, 7.92], [7.06, 10.09, 2.38], [10.63, 8.88, 8.75], [5.84, 7.85, 3.45], [2.58, 10.25, 5.19], [8.05, 7.27, 9.74], [4.31, 5.75, 0.83], [9.85, 3.21, 6.85], [3.59, 7.81, 5.25], [1.35, 4.03, 2.54], [8.08, 1.35, 1.35], [7.61, 1.41, 4.26], [0.63, 4.78, 8.69], [8.98, 4.71, 10.02], [10.64, 5.88, 1.42], [8.7, 8.12, 1.71], [6.73, 2.23, 6.84], [8.12, 4.59, 5.31], [5.6, 5.1, 3.18], [9.64, 9.08, 3.97], [7.58, 7.83, 7.26], [5.3, 1.64, 8.89], [0.36, 8.61, 1.07], [1.63, 2.71, 6.89], [0.65, 10.59, 6.88], [1.72, 1.36, 1.3], [4.72, 0.5, 3.25], [9.06, 0.68, 6.57], [5.6, 0.72, 0.43], [10.57, 10.59, 10.78], [8.08, 1.62, 9.67], [6.83, 10.49, 7.86], [8.87, 4.14, 2.31], [5.1, 8.51, 7.52], [2.78, 2.01, 4.33], [8.03, 7.09, 4.63], [0.93, 5.19, 6.19], [10.33, 3.34, 4.12], [3.03, 6.17, 3.11]], "Ta": [[0.76, 10.41, 8.74], [7.32, 0.56, 6.12], [1.41, 10.42, 1.23], [5.59, 4.27, 1.41], [8.61, 2.42, 2.92], [6.16, 0.83, 2.18], [7.31, 5.44, 9.96], [3.8, 9.29, 6.48], [0.04, 1.66, 6.73], [4.76, 6.46, 4.09], [6.62, 0.51, 9.62], [3.5, 9.43, 10.09], [9.97, 4.6, 5.62], [7.64, 8.73, 3.59], [2.72, 4.37, 7.01], [5.61, 3.31, 7.98], [6.69, 8.42, 8.79], [7.5, 6.22, 6.2], [0.1, 4.97, 10.47]], "Zr": [[3.72, 5.92, 9.83], [0.41, 6.73, 7.89], [9.71, 1.57, 0.04], [1.22, 2.03, 3.2], [9.49, 8.51, 10.67], [1.78, 6.62, 4.88], [0.56, 9.76, 4.89], [10.47, 7.58, 2.63]]}}, "density": {"method": "The volume that VASP's r²SCAN+rVV10 gave after the learned potential's quench.", "known_error": "It was 4% from the measured density (root mean square) in 45 oxide glasses and dense films.", "g_per_cm3": 6.87}, "thermal_conductivity": {"method": "Calculated by the harmonic theory of Allen and Feldman, in r²SCAN+rVV10 without spin, by our plane-wave PAW DFT code. That relaxed the cell's atoms again at its volume, to 0.003 eV/Å, and found its force constants by perturbation theory, at 500 eV and Γ. They were interpolated to 4×4×4 wavevectors, with the long-ranged forces of the Born charges. A mode's diffusivity sums its couplings to the others by the heat flux, and we gave that sum's delta function a Gaussian's standard deviation of 1.2 meV, which is four spacings of the lower half of the modes. The modes have Bose–Einstein statistics, and the structure is frozen at every temperature. Anharmonicity, the long free paths of sound waves, any electrons' heat and a film's interfaces are left out.", "known_error": "It usually reads low, and it failed its check on films. For about 55 bulk oxide glasses at room temperature, it gave a median 0.8 of the measured value, and 0.65 to 1.1 for eight in ten. About a quarter of those were measured as diffusivities, which we multiplied by our own heat capacities. For 19 oxide and nitride films the median was 0.8 too, but that range was 0.5 to 1.6, and it predicted the changes between one laboratory's films no better than assuming none. In–Zn and In–Ga–Zn oxides read 0.45 to 0.75, and no oxide of Hf or Zr could be checked. Other temperatures are nearly unchecked, and the cold values can be much lower still, as Si₃N₄'s was at 100 K.", "at_300_k_w_per_m_k": 0.724, "along_x_y_and_z_at_300_k_w_per_m_k": [0.727, 0.688, 0.756], "by_temperature_w_per_m_k": {"100 K": 0.35, "150 K": 0.489, "200 K": 0.592, "250 K": 0.668, "300 K": 0.724, "400 K": 0.796, "500 K": 0.837, "600 K": 0.862}}, "dielectric_response": {"method": "Perturbation theory in r²SCAN+rVV10 by our DFT code, on a shifted 2×2×2 mesh, with the ions' part from the harmonic modes at Γ. One soft mode can dominate that part in a cell.", "known_error": "These weren't themselves checked against measurements. In 356 oxide cells both constants were a median 2% above those of a method in VASP, whose static constant erred by about 25% against measured oxides. That one was 1.6 to 1.8 times too high for five of nine films with much La or Zr, and only 0.4 to 0.6 of the four highest measured constants, those of Nb₂O₅, SrTa₂O₆, LaLuO₃ and a bismuth borate.", "electronic_dielectric_constant": 4.32, "static_dielectric_constant": 21.0, "mean_born_charges_e": {"Al": 3.06, "O": -2.45, "Ta": 6.08, "Zr": 5.24}}, "run_times": ["r²SCAN+rVV10 relaxation, perturbation theory with a field and Allen–Feldman sums in our DFT code (98 atoms): 759 s on 16 vCPUs (AMD EPYC)."]}